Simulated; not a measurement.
{"formula": "Zr3GeO", "space_group": "Cmcm", "property": "vacancy", "of": {"defect": "O vacancy", "charge": 0}, "method": {"name": "r²SCAN supercell, relaxed in a fixed cell", "program": "dft", "known_error": "In 25 pure metals the vacancy's energy was 0.3 eV from the measured one on average and up to 1.1 eV off, and O's in twelve oxides 0.8 eV and up to 1.9; no alloy or metallic compound was checked, and of magnetic compounds only two oxides, whose O vacancies were 0.3 and 0.9 eV too high."}, "notes": ["It is in a supercell of 60 atoms that repeats every 10.6 Å.", "In the compound the chemical potential of O is at most its element's, and wherever it is lower, the vacancy costs less by as much."], "values": {"formation_energy_with_its_atom_put_in_its_element_eV": 5.56, "the_same_with_no_atom_moved_eV": 5.83, "element_as": "O₂ molecules", "change_of_net_moment_muB": 0.0}, "structure": {"cell": {"a": 3.544, "b": 11.077, "c": 8.553}, "sites": [["Zr", "4c", 0, 0.0577, 0.25], ["Zr", "8f", 0, 0.3637, 0.0536], ["Ge", "4c", 0, 0.7462, 0.25], ["O", "4a", 0, 0, 0]], "relaxed_in": "r²SCAN", "starting_structure": "a calculated one from the Open Quantum Materials Database"}, "ground_state": {"method": "r²SCAN", "program": "dft", "energy_above_hull_meV_per_atom": 27, "magnetic_order": "none"}, "notes_on_the_results": {"notes": ["Relaxing moves the nearest atoms: 6 Zr by between 0.13 Å inwards and 0.09 Å outwards.", "A learned potential (PET-OMat) gave DFT its first guess, and found no other low minimum by pushing the atoms around this vacancy."]}, "run_times": {"this_property": ["The learned potential PET-OMat, relaxations of a supercell with a vacancy (59 atoms, 1 defect position): 30 s on 16 vCPUs (AMD EPYC).", "r²SCAN relaxation in a fixed cell, 2 runs (16 k-points): 27 s (60 atoms, 4 steps) and 31 s (59 atoms, 5 steps) on 16 vCPUs (AMD EPYC).", "r²SCAN single point, 5 runs: from 12 s (10 atoms, 864 k-points) to 79 s (59 atoms, 144 k-points) on 16 vCPUs (AMD EPYC), summing to 3.1 min.", "r²SCAN single point (10 atoms, 96 k-points): 10 s on 4 vCPUs (AMD EPYC).", "Together these used 75 vCPU-minutes.", "Its runs, timed or not, include those on the perfect crystal, but not any shared ones behind its element's energy."]}}